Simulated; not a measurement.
{"formula": "La2SnBr8", "space_group": "C2/m", "property": "effective masses", "method": {"name": "r²SCAN+rVV10 without spin–orbit coupling or phonons, as the bare bands' conductivity masses, averaged over each edge's carriers at 300 K", "program": "The DFT code and BoltzTraP2 26.3.1", "known_error": "We have no test on bands as narrow as its holes', whose masses depend strongly on the functional, and whose real carriers often hop as small polarons, while in our tests the electrons' masses of 12 semiconductors were 8% off HSE06's."}, "notes": ["A carrier's mass is the harmonic mean over directions.", "The distance to the next band is the least at one k-point, among the states within 0.1 eV of the edge.", "A density-of-states mass gives the effective density of states at 300 K, and can lie under the conductivity mass where a band isn't parabolic.", "Spin–orbit coupling on its heavy atoms can change the masses markedly.", "Coordinates of k are in the reciprocal axes of the conventional cell.", "The remaining notes are on the crystal's structure and ground state.", "The gap of a halide in r²SCAN+rVV10 is typically 25 to 35% too narrow, by our tests."], "structure": {"cell": {"a": 21.644, "b": 4.271, "c": 7.728, "beta": 90.85}, "sites": [["La", "4i", 0.3395, 0, 0.6716], ["Sn", "2a", 0, 0, 0], ["Br", "4i", 0.1084, 0, 0.5445], ["Br", "4i", 0.1385, 0, 0.0383], ["Br", "4i", 0.264, 0, 0.3126], ["Br", "4i", 0.4824, 0, 0.7404]], "relaxed_in": "r²SCAN+rVV10", "starting_structure": "a calculated one from the Alexandria database"}, "values": {"electron_mass_mₑ": 2.7, "electron_masses_by_direction_mₑ": {"along b": 1.9, "at 32° from c": 2.6, "at 13° from [101]": 4.5}, "electron_mass_within_layers_mₑ": 2.7, "electron_density_of_states_mass_mₑ": 2.2, "effective_density_of_conduction_states_at_300_K_per_cm3": 8e+19, "conduction_bottom_at": "Γ", "distance_to_the_next_conduction_band_eV": 0.02, "hole_mass_mₑ": 3.8, "hole_masses_by_direction_mₑ": {"at 34° from [101]": 2.0, "along b": 5.5, "at 16° from [10−1]": 9.1}, "hole_mass_within_layers_mₑ": 3.1, "hole_density_of_states_mass_mₑ": 6.3, "effective_density_of_valence_states_at_300_K_per_cm3": 4e+20, "valence_top_at": "near k = (1, 0.26, −0.5)", "distance_to_the_next_valence_band_eV": 0.79}, "ground_state": {"method": "r²SCAN+rVV10", "program": "dft", "energy_above_hull_meV_per_atom": 45, "magnetic_order": "none"}, "run_times": {"this_property": ["r²SCAN+rVV10 single point with band energies, 5 runs (11 atoms, 36 k-points): from 5 s (bands at 46 k-points) to 27 s (bands at 320 k-points) on 16 vCPUs, summing to 92 s.", "r²SCAN+rVV10 single point with band energies (11 atoms, 36 k-points, bands at 1 k-point): 14 s on 4 vCPUs (Intel Xeon).", "BoltzTraP2, band interpolation and Boltzmann transport (11 atoms, 16 bands, 557 irreducible k-points): 6 s on 4 vCPUs (AMD EPYC).", "Together these used 26 vCPU-minutes."]}}